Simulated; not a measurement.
{"formula": "LiZn2Mn3O8", "space_group": "C2/m", "property": "Bader charges", "method": {"name": "r²SCAN+U (U = 1.7 eV on Mn), with Bader's analysis of the density", "program": "our DFT code", "known_error": "In our tests on over 100 crystals, our DFT code's and VASP's mean charges of an element differed by 0.01 e in the median, and by about 0.3 e at most, in perchlorates, where our DFT code's match a calculation with all the electrons."}, "notes": ["Sites are numbered by element in the order of the structure's list, and are given only where an element's atoms differ by 0.05 e or more.", "A Bader charge is not an oxidation state: in a salt it's usually smaller, and in an alloy it also counts how the atoms share the space.", "Our own script averages the atoms' charges, and gives any maximum of the density on a bond between two like atoms of a non-metal or metalloid to those atoms.", "The remaining notes are on the crystal's structure and ground state.", "In our tests on oxides, the gap in r²SCAN with a U missed measured ones by 0.5 eV on average, and was about as often too wide as too narrow.", "r²SCAN+U can choose the wrong magnetic order, or give one to a crystal that really has none."], "caution": "The crystal's structure or ground state is in some doubt; see the notes after the results.", "values": {"mean_charges_e": {"Li": 0.9, "Zn": 1.36, "Mn": 1.95, "O": -1.18}, "charges_of_unlike_sites_e": {"Mn1": 1.82, "Mn2": 2.01, "O1": -1.15, "O2": -1.17, "O3": -1.2}, "mean_basin_volumes_Å3": {"Li": 2.7, "Zn": 10.4, "Mn": 7.1, "O": 11.9}}, "structure": {"cell": {"a": 10.18, "b": 5.762, "c": 5.682, "beta": 122.61}, "sites": [["Li", "2a", 0, 0, 0], ["Zn", "4i", 0.3942, 0, 0.6302], ["Mn", "2c", 0, 0, 0.5], ["Mn", "4e", 0.25, 0.25, 0], ["O", "4i", 0.2457, 0, 0.2197], ["O", "4i", 0.2602, 0, 0.786], ["O", "8j", 0.0296, 0.2308, 0.7662]], "relaxed_in": "r²SCAN+U (U = 1.7 eV on Mn)", "starting_structure": "a guess, made by putting other elements into another crystal's structure, and relaxing or resizing it with learned potentials"}, "ground_state": {"method": "r²SCAN+U", "program": "our DFT code", "energy_above_hull_meV_per_atom": 6, "magnetic_order": "ferromagnetic", "kind_of_order_is_decided_in_this_method": false}, "notes_on_the_results": {"notes": ["The remaining notes are on the crystal's structure and ground state.", "The magnetic order is undecided, since the lowest states are too close to rank with confidence.", "The gap depends on the order: in r²SCAN+U and on the same k-points, another state, with opposed spins and no net moment, has a gap that is 0.54 eV wider."]}, "run_times": {"this_property": ["Our DFT code, r²SCAN+U single point with Bader charges (14 atoms, 320 k-points, spin-polarised): 23 s on 16 vCPUs (Intel Xeon)."]}}